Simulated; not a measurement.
{"formula": "Sc2GeTe4", "space_group": "C2/m", "property": "infrared spectrum", "method": {"name": "r²SCAN+rVV10, from the harmonic vibrations at Γ and the Born charges, with the response to a field in r²SCAN", "program": "dft", "known_error": "In our tests of r²SCAN on 200 measured infrared and Raman lines of 41 crystals, half of the frequencies were within 1.6% and nine in ten within 7%, soft ones worst, but no intensity was compared with a measurement."}, "notes": ["By symmetry, the optical modes are 6Ag + 3Bg, seen in Raman spectra alone; and 3Au + 6Bu, seen in infrared spectra alone.", "Only a few kinds of bond are examined in naming a mode's motion, so it may also stretch others.", "The lines are at their harmonic, transverse frequencies. Stability away from Γ wasn't calculated. Intensities are areas, averaged over directions and for a mole of the formula as it's written. A relative one has the largest as 100, and is null where symmetry forbids the line. Brackets give the direction of the field that is absorbed. Only the main shares of the kinetic energy are given.", "The values leave out spin–orbit coupling.", "The remaining notes are on the crystal's structure and ground state.", "With spin–orbit coupling a gap in r²SCAN+rVV10 is usually too narrow, so it needn't be nearer the real one than the gap without."], "caution": "Some of these results are doubtful; see the notes after them.", "structure": {"cell": {"a": 15.418, "b": 4.139, "c": 7.21, "beta": 116.27}, "sites": [["Sc", "4i", 0.2596, 0, 0.2782], ["Ge", "2a", 0, 0, 0], ["Te", "4i", 0.1211, 0, 0.4554], ["Te", "4i", 0.3653, 0, 0.0242]], "relaxed_in": "r²SCAN+rVV10", "starting_structure": "a calculated one from the Alexandria database"}, "values": {"infrared_active_lines": 9, "strongest_line_cm-1": 176, "its_intensity_km_per_mol": 1163, "total_intensity_km_per_mol": 4359, "highest_polar_longitudinal_frequency_cm-1": 259, "lines": [{"frequency_cm-1": 59, "symmetry": "Au (∥ b)", "relative_intensity": 20, "raman_active": false, "kinetic_energy": "Ge 85%"}, {"frequency_cm-1": 70, "symmetry": "Bu (⊥ b)", "relative_intensity": 78, "raman_active": false, "kinetic_energy": "Ge 55%, Te 41%"}, {"frequency_cm-1": 71, "symmetry": "Bg", "relative_intensity": null, "raman_active": true, "kinetic_energy": "Te 83%, Sc 17%"}, {"frequency_cm-1": 72, "symmetry": "Ag", "relative_intensity": null, "raman_active": true, "kinetic_energy": "Te 87%"}, {"frequency_cm-1": 85, "symmetry": "Bu (⊥ b)", "relative_intensity": 4, "raman_active": false, "kinetic_energy": "Te 77%, Ge 20%"}, {"frequency_cm-1": 88, "symmetry": "Ag", "relative_intensity": null, "raman_active": true, "kinetic_energy": "Te 90%"}, {"frequency_cm-1": 88, "symmetry": "Au (∥ b)", "relative_intensity": 23, "raman_active": false, "kinetic_energy": "Te 93%"}, {"frequency_cm-1": 104, "symmetry": "Bg", "relative_intensity": null, "raman_active": true, "kinetic_energy": "Te 100%"}, {"frequency_cm-1": 108, "symmetry": "Bu (⊥ b)", "relative_intensity": 18, "raman_active": false, "kinetic_energy": "Ge 81%"}, {"frequency_cm-1": 111, "symmetry": "Ag", "relative_intensity": null, "raman_active": true, "kinetic_energy": "Te 96%"}, {"frequency_cm-1": 126, "symmetry": "Ag", "relative_intensity": null, "raman_active": true, "kinetic_energy": "Te 94%"}, {"frequency_cm-1": 127, "symmetry": "Bu (⊥ b)", "relative_intensity": 10, "raman_active": false, "kinetic_energy": "Te 90%"}, {"frequency_cm-1": 172, "symmetry": "Au (∥ b)", "relative_intensity": 97, "raman_active": false, "kinetic_energy": "Sc 80%, Te 20%", "motion": "stretches Sc–Te"}, {"frequency_cm-1": 172, "symmetry": "Bg", "relative_intensity": null, "raman_active": true, "kinetic_energy": "Sc 83%, Te 17%", "motion": "stretches Sc–Te"}, {"frequency_cm-1": 176, "symmetry": "Bu (⊥ b)", "relative_intensity": 100, "raman_active": false, "kinetic_energy": "Sc 77%, Te 20%", "motion": "stretches Sc–Te"}, {"frequency_cm-1": 188, "symmetry": "Ag", "relative_intensity": null, "raman_active": true, "kinetic_energy": "Sc 75%, Te 25%", "motion": "stretches Sc–Te"}, {"frequency_cm-1": 242, "symmetry": "Ag", "relative_intensity": null, "raman_active": true, "kinetic_energy": "Sc 91%", "motion": "stretches Sc–Te"}, {"frequency_cm-1": 246, "symmetry": "Bu (⊥ b)", "relative_intensity": 25, "raman_active": false, "kinetic_energy": "Sc 82%", "motion": "stretches Sc–Te"}]}, "ground_state": {"method": "r²SCAN+rVV10", "program": "dft", "energy_above_hull_meV_per_atom": 52, "magnetic_order": "none"}, "notes_on_the_results": {"notes": ["The second strongest line, at 172 cm⁻¹, is 97% as strong as the strongest, so a small error could make them change places.", "The Born charges, as means over directions and each element's atoms, are 4.04 for Sc, 5.00 for Ge and −3.27 for Te. A line's dipole needn't follow from the mean Born charges, since their principal values run from 3.08 to 6.78 for Ge and from −4.54 to −1.50 for Te.", "The remaining notes are on the crystal's structure and ground state.", "In r²SCAN+rVV10, a gap as narrow as this crystal's is often half the real one, or less."]}, "run_times": {"this_property": ["r²SCAN+rVV10 finite-difference Γ-point phonons with their ground state (7 atoms, 135 k-points): 61 s on 16 vCPUs (AMD EPYC).", "r²SCAN DFPT permittivity and Born charges with their ground state (7 atoms, 135 k-points, 525-point k-mesh for the density and further k-points of its own for the field's response): 71 s on 16 vCPUs (AMD EPYC).", "Together these used 35 vCPU-minutes."]}}